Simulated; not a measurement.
{"formula": "Cu2ZnGeS4", "space_group": "Pmn2_1", "property": "point defect", "of": {"defect": "F on S's site", "site": ["S", "2a", 0, 0.341, 0.8723]}, "method": {"name": "r²SCAN supercell at one k-point, searched from several starting structures in PBEsol, corrected for its size, and set against HSE06's band edges", "program": "VASP 6.6.1, with our DFT code for the band edges and the permittivity, and pydefect 0.10.1 for the correction", "known_error": "Twenty donors' levels were 0.15 eV from measured ones on average, but the seven deeper than 0.1 eV were 0.4 off and the worst 1.4; formation energies were 0.5 eV off for Schottky and Frenkel pairs, nearly all in halides, and a like calculation of neutral oxygen vacancies was 0.8 eV off."}, "notes": ["F₂ is taken as no richer than at 1000 K and 1 bar, and all else is at 0 K.", "Only the nearest neighbours are listed, so longer bonds may be left out.", "The remaining notes are on the crystal's structure and ground state.", "A real form can lie above another if it is made at high pressure or temperature. DFT can also misrank two forms, as r²SCAN puts rutile above anatase, and hcp Co above bcc.", "r²SCAN puts Cu's and Ag's filled d levels too high, so such a compound's gap is typically 0.6 to 1.1 eV too narrow, and can close."], "caution": "The crystal's structure or ground state is in some doubt; see the notes after the results.", "structure": {"cell": {"a": 7.414, "b": 6.482, "c": 6.17}, "sites": [["Cu", "4b", 0.2492, 0.17, 0], ["Zn", "2a", 0, 0.3437, 0.4924], ["Ge", "2a", 0, 0.6672, 0.9924], ["S", "2a", 0, 0.341, 0.8723], ["S", "2a", 0, 0.678, 0.3571], ["S", "4b", 0.2441, 0.8379, 0.8686]], "relaxed_in": "r²SCAN", "starting_structure": "a calculated one from the Materials Project"}, "values": {"host_band_gap_eV": 1.77, "stable_charges": [1, -1], "transition_levels": [{"charges": "+1/-1", "above_valence_band_eV": 0.85, "below_conduction_band_eV": 0.92}], "formation_energy_with_fermi_level_at_valence_band_top_eV": {"+1": 0.75, "-1": 2.46}, "formation_energy_with_fermi_level_in_mid_gap_eV": 1.57, "growth_for_these_energies": {"favours_the_defect": "most", "chemical_potentials_from_elements_at_0_K_eV": {"F": -3.31, "S": -0.62}, "in_equilibrium_with": ["elemental Ge", "solid ZnS from the Materials Project", "solid Cu₅Ge₂S₇ (structure by analogy)", "solid ZnGeF₆ (structure by analogy)"]}}, "ground_state": {"method": "r²SCAN", "program": "our DFT code", "energy_above_hull_meV_per_atom": 6, "magnetic_order": "none"}, "notes_on_the_results": {"notes": ["Charges from +1 to −1 were calculated, in a supercell of 64 atoms whose images lie 11.6 Å apart. There, at one mean-value k-point, away from Γ, VASP relaxed eleven defect structures with PBEsol, and then, with r²SCAN, the best at each charge that the defect held. A relaxation stops, often at its first step in the second functional, once it is predicted to gain under 4 meV more in the first or 8 meV in the second, and that gain is counted. One that runs out of steps may have up to 50 meV left. The size correction (after Kumagai and Oba) uses a static permittivity of 9.3 to 10.2 by axis. Of three sites it is on the one that is lowest at a charge of +1, by 0.09 and 0.13 eV in PBEsol. Its other charges were started only there, and on another site its levels may differ.", "Aligned by the mean electrostatic potential, HSE06's valence-band top lies 0.67 eV below r²SCAN's, and its conduction-band bottom 0.17 eV above r²SCAN's, whose gap is 0.93 eV with the supercell's settings. Unless it is said below, a deep level stays put while those edges move, so its depth changes by that edge's shift.", "The level (+1/−1) takes more than one electron at once (negative U), and there the charge 0 lies 0.44 eV higher with its hole self-trapped (and its self-interaction taken out).", "At a charge of +1, it has 1 Ge at 1.88 Å and 1 Zn at 2.19 Å, where S had 1 Ge at 2.24 Å, 2 Cu at 2.29 Å and 1 Zn at 2.34 Å (of which 2 Cu are now 3.29 Å away), and lies 0.7 Å off the site. At a charge of −1, it has 1 Zn at 1.94 Å and 2 Cu at 2.25 to 2.45 Å, where S had 1 Ge at 2.24 Å, 2 Cu at 2.29 Å and 1 Zn at 2.34 Å (of which 1 Ge is now 2.81 Å away), and lies 0.9 Å off the site.", "The following capture's numbers are only for information, and aren't settled, since one of its two states is never stable. At a charge of 0 the defect can capture an electron from the conduction-band bottom, which frees 1.36 eV. The atoms then move, by 2.7 amu^½ Å in mass-weighted distance, and give 0.35 eV to phonons, so the emission peaks at 1.01 eV. Of that relaxation, 0.05 eV is the correction for the cell's size, mostly for the ions' polarisation beyond it. The motion and its forces are only those within the cell. By the forces that set off that motion, the phonons' mean energy is 29 meV, and so the Huang–Rhys factor is 12. That makes the band 0.24 eV wide at half its height in the cold, and 0.33 eV at 300 K. The two states' parabolas cross 0.73 eV up, which is the classical barrier to capture without light. Any error in HSE06's gap passes into these energies. This capture is at the level (0/−1), 0.41 eV above the valence-band top and 1.36 eV below the conduction-band bottom. That isn't among the levels above, since the state at a charge of 0 misses being stable by 0.44 eV where it comes nearest. In that state the hole traps itself. 23% of its orbital is on one Ge, with 26% in all on three S and 13% in all on two Cu nearby. The Ge's 3 bonds to S, of 2.40 Å, shorten by 0.08 Å. The Ge moves 0.21 Å relative to those neighbours. Farther out, one F at 2.81 Å moves most, by 0.32 Å.", "With the Fermi level at the valence-band top, the formation energy is 2.04 eV at a charge of 0. By these runs that charge is never stable.", "The remaining notes are on the crystal's structure and ground state.", "The crystal lies 6 meV per atom above another structure of this formula, one from our own calculations in space group I-4."]}, "run_times": {"this_property": ["Our DFT code, r²SCAN single point (16 atoms, 36 k-points): 16 s on 4 vCPUs (AMD EPYC).", "Our DFT code, HSE06 single point with band energies (16 atoms, 54 k-points, bands at 1 k-point): 2.0 min on 16 vCPUs (AMD EPYC).", "Our DFT code, r²SCAN single point with band energies (16 atoms, 64 k-points, bands at 4 k-points): 22 s on 4 vCPUs (AMD EPYC).", "Our DFT code, r²SCAN DFPT Γ-point phonons, permittivity and Born charges with their ground state (16 atoms, 96 k-points, 294-point k-mesh for the density and further k-points of its own for the field's response): 3.4 min on 16 vCPUs (AMD EPYC).", "pydefect, finite-size charge corrections, 13 runs: 2 to 3 s each on 4 vCPUs, summing to 30 s.", "Its runs, timed or not, include those on the perfect crystal, and any on an element, but not those behind its hull of competing phases."]}}